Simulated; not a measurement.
{"formula": "HfCo2", "space_group": "Fd-3m", "property": "relaxed structure and ground state", "method": {"name": "r²SCAN", "program": "VASP 6.6.1", "in_general": "The crystal is relaxed with density functional theory in VASP, a plane-wave PAW code, using r²SCAN, a meta-GGA functional, with spin. DFT starts from a learned potential's guess (PET-MAD or PET-OMat) where that lies near the starting structure, and from the starting structure too where the guess goes far. A few collinear magnetic orders are tried wherever a moment survives, and the relaxation keeps the starting symmetry unless such an order lowers it. All this is at 0 K, for perfectly ordered crystals, without zero-point energy, spin–orbit coupling, a Hubbard U or long-range dispersion forces. VASP gives the energies, forces and stresses, and our own optimiser moves the atoms and the cell, with the stress corrected for the finite cutoff.", "caveats": ["In our tests r²SCAN made most magnetic metals' net moments too large, a few by over half. A weak moment can be several times too large, and even a large one may not be real.", "r²SCAN puts the magnetic metals Cr, Fe and Co too low in energy beside many of their compounds, so one that has been made can seem unstable, most of all where that element is among its competing phases. In our tests, the formation energies of CoSb, Co₂P, Zr₂Co, HfCo₂, FeGe, FeSi and Cr₃Si lay about 0.1 to 0.2 eV per atom above measured ones, but those of Pt's alloys with Cr or Fe (CrPt₃, FePt, FePt₃ and Fe₃Pt) lay about as far below.", "In tests, the formation energies of hafnium's oxides and nitrides differed by up to 0.07 eV per atom between programs that used the same functional."]}, "notes": ["r²SCAN puts the magnetic metals Cr, Fe and Co too low in energy beside many of their compounds, so one that has been made can seem unstable, most of all where that element is among its competing phases. In our tests, the formation energies of CoSb, Co₂P, Zr₂Co, HfCo₂, FeGe, FeSi and Cr₃Si lay about 0.1 to 0.2 eV per atom above measured ones, but those of Pt's alloys with Cr or Fe (CrPt₃, FePt, FePt₃ and Fe₃Pt) lay about as far below.", "In our tests r²SCAN made most magnetic metals' net moments too large, a few by over half. A weak moment can be several times too large, and even a large one may not be real."], "values": {"volume_Å3_per_atom": 13.57, "density_g_per_cm3": 12.09, "formation_energy_eV_per_atom": -0.284, "cohesive_energy_eV_per_atom": 5.56, "band_gap_eV": 0.0, "magnetic_order": "ferromagnetic", "net_spin_moment_μB_per_formula_unit": 2.05, "largest_atomic_spin_moment_μB": 1.34}, "structure": {"origin_choice": 2, "cell": {"a": 6.881}, "sites": [["Hf", "8a", 0.125, 0.125, 0.125], ["Co", "16d", 0.5, 0.5, 0.5]], "relaxed_in": "r²SCAN", "starting_structure": "a measured one from the Crystallography Open Database", "before_relaxation": {"space_group": "Fd-3m", "origin_choice": 2, "cell": {"a": 6.898}, "sites": [["Hf", "8a", 0.125, 0.125, 0.125], ["Co", "16d", 0.5, 0.5, 0.5]]}}, "measured": ["Measured at an unlisted temperature: a = 6.898 Å (Buschow et al., Journal of the Less-Common Metals 59, 61, 1978; COD 1524140). The relaxed volume is 0.7% smaller."], "notes_on_the_results": {"notes": ["Relaxed HfCo₂: space group Fd-3m, 6 atoms in the primitive cell, 13.57 Å³ per atom, 12.09 g/cm³", "Neighbours: Hf has 12 Co at 2.85 Å and 4 Hf at 2.98 Å. Co has 6 Co at 2.43 Å and 6 Hf at 2.85 Å [icosahedron].", "Formation energy: −0.284 eV per atom, from hcp Hf (space group P6_3/mmc) and ferromagnetic fcc Co (space group Fm-3m, lower in r²SCAN than its usual form).", "Cohesive energy: 5.56 eV per atom, from free atoms. The elements' own are Hf 6.43, Co 4.70. These all leave out spin–orbit coupling, which usually lowers a free atom's energy more than a bound one's, and so would probably lower the crystal's cohesive energy.", "Magnetism: ferromagnetic, with a net moment of 2.05 μB per formula unit (μ₀M = 0.585 T). The moments within atomic spheres, whose radii are about 0.4 of each atom's shortest bond and so grow with it, are Hf −0.27, Co 1.34 μB. The opposed moments on Hf are too small to count in the order's name, and over 0.5 μB they would make it ferrimagnetic.", "This is the lowest state found from six collinear starts. On the structure relaxed from parallel spins, rougher runs with fewer k-points give the states these energies in meV per Co, by the share of Co–Co pairs that are opposed: parallel, 0; 1/4 at 2.43 Å and half at 4.21 Å, +77; 1/3 at 2.43 Å and 2/3 at 4.21 Å, +110; 2/3 at 2.43 Å and 2/3 at 4.21 Å (1.0 μB on Co), +130. With each relaxed and with the full k-points, the best other state lies 72 meV per Co higher. The list leaves out further states, from +133 up.", "Band gap (r²SCAN): none, so it is a metal. The density of states at the Fermi level, averaged over about 0.1 eV, is 0.43 per eV per atom. Its spin polarisation is 10%, in favour of the majority spin."]}, "run_times": {"this_calculation": ["VASP, r²SCAN single point, 9 runs: from 64 s (6 atoms, 7×7×7 k-mesh, light settings) to 18 min (12 atoms, 216 k-points, spin-polarised, light settings) on 4 vCPUs (Intel Xeon), summing to 52 min.", "VASP, r²SCAN single point, 3 runs (spin-polarised): from 3.7 min (6 atoms, 600 k-points) to 22 min (12 atoms, 338 k-points) on 16 vCPUs, summing to 33 min.", "The learned potential PET-OMat, finite-difference Hessian to precondition DFT's relaxation, 5 runs: from 8 s to 11 s (both of those: 6 atoms) on 4 vCPUs, summing to 47 s.", "VASP, r²SCAN relaxation (6 atoms, 6×6×6 k-mesh, spin-polarised, 3 steps): 6.8 min on 4 vCPUs (Intel Xeon).", "VASP, r²SCAN relaxation, 4 runs (spin-polarised): from 4.9 min (6 atoms, 245 k-points, 2 steps) to 73 min (12 atoms, 108 k-points, 14 steps) on 16 vCPUs (Intel Xeon), summing to 95 min.", "VASP, r²SCAN single point with band energies (6 atoms, 8×8×8 k-mesh, bands at 68 k-points, spin-polarised): 4.2 min on 16 vCPUs (Intel Xeon).", "Together these used 39 vCPU-hours."]}}